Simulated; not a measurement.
{"formula": "ScZrGa", "space_group": "Fmmm", "property": "magnetic ground state among collinear orders", "method": {"name": "r²SCAN", "program": "dft", "known_error": "On metals with no moment on V to Ni or in an f shell in our tests, it told rightly whether a magnet has a net moment or is an antiferromagnet in 4 of 7, gave moments to 7 of 18 that have no magnetic order, and made weak magnets' moments several times too large. Its competing phases and elements may have used any of our builds. Put on one zero, their energies agreed within 0.13 meV per atom in nine of ten, but about one magnetic run in fifty ended in another state."}, "values": {"magnetic_order": "none", "kind_of_order_is_decided_in_this_method": true, "net_moment_μB_per_formula_unit": 0.0}, "structure": {"cell": {"a": 5.575, "b": 9.159, "c": 9.743}, "sites": [["Sc", "8i", 0, 0, 0.1551], ["Zr", "8h", 0, 0.3364, 0], ["Ga", "8f", 0.25, 0.25, 0.25]], "relaxed_in": "r²SCAN", "starting_structure": "a calculated one from the Alexandria database"}, "ground_state": {"method": "r²SCAN", "program": "dft", "energy_above_hull_meV_per_atom": 74}, "notes_on_the_results": {"notes": ["No lower state came from starting with parallel or opposed spins. The first, coarse run had moments, which died in the relaxation."]}}